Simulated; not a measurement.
{"formula": "Sr2MnPt7P3", "space_group": "I-4m2", "property": "electric field gradients and quadrupole couplings", "method": {"name": "r²SCAN", "program": "dft", "known_error": "In our tests on 74 crystals, none a known magnet or with a U, 83 quadrupole couplings lay typically 10% from the measured ones, but small ones can be far off, and in four salts with nearly degenerate d orbitals Fe's Mössbauer splittings were mostly 1.6 to 3 times too large."}, "notes": ["The gradients are for atoms at rest. Vzz is the tensor's principal value of largest size. A coupling is the size of eQVzz/h, for the isotope's tabulated quadrupole moment Q (Stone, IAEA, INDC(NDS)-0833, 2021). A site's number counts its element's sites in the structure's order.", "Spin–orbit coupling is left out, which can move the gradients at and beside Pt. In our tests it moved some heavy elements' by next to nothing, and Bi's in Bi₂Se₃ by over half.", "The gradients are those of the magnetic state, whose order, uneven filling of the orbitals or slight distortion can give a site a gradient or an asymmetry that the structure's symmetry forbids. Where it makes a site's atoms differ, the largest is given. An NQR line leaves out the hyperfine field of that order, which would split it.", "The remaining notes are on the crystal's structure and ground state.", "r²SCAN can give a metal moments that are too large, or that the real one lacks, and can choose the wrong order."], "caution": "Some of these results are doubtful; see the notes after them.", "structure": {"cell": {"a": 4.1, "c": 26.996}, "sites": [["Sr", "4e", 0, 0, 0.1648], ["Mn", "2a", 0, 0, 0], ["Pt", "2b", 0, 0, 0.5], ["Pt", "4e", 0, 0, 0.2934], ["Pt", "4f", 0, 0.5, 0.0707], ["Pt", "4f", 0, 0.5, 0.5718], ["P", "2c", 0, 0.5, 0.25], ["P", "4e", 0, 0, 0.3804]], "relaxed_in": "r²SCAN", "starting_structure": "a guess, made by putting other elements into another crystal's structure, and relaxing or resizing it with learned potentials"}, "values": {"sites": {"Sr": {"Vzz_1e21_V_per_m2": 1.97, "asymmetry": 0.33, "isotope": "87Sr", "quadrupole_coupling_size_MHz": 14.5, "highest_NQR_line_MHz": 2.4}, "Mn": {"Vzz_1e21_V_per_m2": -0.06, "asymmetry": 0.0, "Vzz_axis": "along c", "isotope": "55Mn", "quadrupole_coupling_size_MHz": 0.466, "highest_NQR_line_MHz": 0.14}, "Pt1": {"Vzz_1e21_V_per_m2": null}, "Pt2": {"Vzz_1e21_V_per_m2": null}, "Pt3": {"Vzz_1e21_V_per_m2": null}, "Pt4": {"Vzz_1e21_V_per_m2": null}, "P1": {"Vzz_1e21_V_per_m2": 2.01, "asymmetry": 0.0}, "P2": {"Vzz_1e21_V_per_m2": 0.58, "asymmetry": 0.1}}}, "ground_state": {"method": "r²SCAN", "program": "dft", "energy_above_hull_meV_per_atom": 0, "magnetic_order": "ferromagnetic", "kind_of_order_is_decided_in_this_method": false}, "notes_on_the_results": {"notes": ["In 10²¹ V/m², Vzz comes out as −0.71 (asymmetry 0.00) at Pt1, +43.8 (asymmetry 0.53) at Pt2, +3.14 (asymmetry 0.36) at Pt3 and −3.4 (asymmetry 0.13) at Pt4. That isn't given as a value, since it's what is left of large parts that cancel, on which our codes have disagreed.", "By Löwdin's projections, Mn's d orbitals hold 5.42 electrons, and dxy + dx²−y² − (dxz + dyz)/2 − dz² is −0.01, with z along the axis of Vzz. These counts move charge from anions to cations, so they compare only between sites with like neighbours, and to about 0.03 electron. A positive imbalance makes Vzz more positive, but uneven p orbitals, which aren't counted, often outweigh it.", "At Sr, P1 and P2, a coarser mesh of k-points may change the gradient by up to a quarter, or by 0.04 × 10²¹ V/m² where it is small.", "The remaining notes are on the crystal's structure and ground state.", "The magnetic order is undecided, since the lowest states are too close to rank with confidence."]}, "run_times": {"this_property": ["r²SCAN single point with electric field gradients, 2 runs (13 atoms, spin-polarised): 37 s (400 k-points) and 79 s (1,024 k-points) on 16 vCPUs (AMD EPYC).", "r²SCAN single point (13 atoms, 400 k-points, spin-polarised): 53 s on 16 vCPUs (AMD EPYC).", "Together these used 45 vCPU-minutes."]}}